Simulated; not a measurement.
{"formula": "Ba10Ta10O21N9", "space_group": "Pmmm", "property": "relaxed structure and formation energy", "method": {"name": "r²SCAN", "program": "dft", "known_error": "On oxides and halides in our tests, it missed measured formation enthalpies by 0.07 eV per atom and volumes by 1% on average. Its competing phases and elements may have used any of our builds. Put on one zero, their energies agreed within 0.13 meV per atom in nine of ten, but about one magnetic run in fifty ended in another state."}, "notes": ["A learned potential took the relaxation's first steps, and DFT finished it. No distortion of lower symmetry was looked for, except any that an order of spins or orbitals brings, so the crystal may be unstable against one.", "The values with spin–orbit coupling rest on a further run, with no atom moved. All the others leave it out.", "The hull is built from a list of measured and predicted phases of these elements, in the same method. Most of those were relaxed by a learned potential and then loosely by DFT, which in a few left the potential's cell as it was.", "In our tests the cohesive energies of 22 transition metals missed by 0.4 eV per atom on average, and a compound carries its elements' errors in proportion.", "The states at the Fermi level are averaged over about 0.1 eV.", "A label such as Ba1 counts that element's sites, in the structure's order.", "The formation energy is relative to bcc Ba, bcc Ta, O₂ molecules and N₂ molecules.", "Our list of phases has no other structure of this formula, so none was compared.", "The relaxed crystal is itself among the listed phases, one from the Materials Project."], "structure": {"cell": {"a": 4.094, "b": 4.099, "c": 41.133}, "sites": [["Ba", "1a", 0, 0, 0], ["Ba", "1c", 0, 0, 0.5], ["Ba", "2q", 0, 0, 0.0997], ["Ba", "2q", 0, 0, 0.1993], ["Ba", "2q", 0, 0, 0.298], ["Ba", "2q", 0, 0, 0.4], ["Ta", "2t", 0.5, 0.5, 0.0499], ["Ta", "2t", 0.5, 0.5, 0.1497], ["Ta", "2t", 0.5, 0.5, 0.2498], ["Ta", "2t", 0.5, 0.5, 0.3521], ["Ta", "2t", 0.5, 0.5, 0.4511], ["O", "1f", 0.5, 0.5, 0], ["O", "2r", 0, 0.5, 0.0499], ["O", "2r", 0, 0.5, 0.1497], ["O", "2r", 0, 0.5, 0.2495], ["O", "2r", 0, 0.5, 0.3484], ["O", "2r", 0, 0.5, 0.4497], ["O", "2s", 0.5, 0, 0.3489], ["O", "2s", 0.5, 0, 0.4497], ["O", "2t", 0.5, 0.5, 0.0998], ["O", "2t", 0.5, 0.5, 0.1995], ["O", "2t", 0.5, 0.5, 0.2991], ["N", "1h", 0.5, 0.5, 0.5], ["N", "2s", 0.5, 0, 0.0499], ["N", "2s", 0.5, 0, 0.1497], ["N", "2s", 0.5, 0, 0.2497], ["N", "2t", 0.5, 0.5, 0.3985]], "relaxed_in": "r²SCAN", "before_relaxation": {"source": "a calculated one from the Materials Project", "space_group": "Pmmm", "cell": {"a": 4.132, "b": 4.138, "c": 41.513}, "sites": [["Ba", "1a", 0, 0, 0], ["Ba", "1c", 0, 0, 0.5], ["Ba", "2q", 0, 0, 0.0999], ["Ba", "2q", 0, 0, 0.1997], ["Ba", "2q", 0, 0, 0.2985], ["Ba", "2q", 0, 0, 0.4003], ["Ta", "2t", 0.5, 0.5, 0.05], ["Ta", "2t", 0.5, 0.5, 0.1501], ["Ta", "2t", 0.5, 0.5, 0.2503], ["Ta", "2t", 0.5, 0.5, 0.3526], ["Ta", "2t", 0.5, 0.5, 0.4512], ["O", "1f", 0.5, 0.5, 0], ["O", "2r", 0, 0.5, 0.05], ["O", "2r", 0, 0.5, 0.15], ["O", "2r", 0, 0.5, 0.2499], ["O", "2r", 0, 0.5, 0.3489], ["O", "2r", 0, 0.5, 0.4498], ["O", "2s", 0.5, 0, 0.3494], ["O", "2s", 0.5, 0, 0.4498], ["O", "2t", 0.5, 0.5, 0.1], ["O", "2t", 0.5, 0.5, 0.1999], ["O", "2t", 0.5, 0.5, 0.2995], ["N", "1h", 0.5, 0.5, 0.5], ["N", "2s", 0.5, 0, 0.05], ["N", "2s", 0.5, 0, 0.15], ["N", "2s", 0.5, 0, 0.2502], ["N", "2t", 0.5, 0.5, 0.3989]]}}, "values": {"formation_energy_eV_per_atom": -2.664, "energy_above_hull_meV_per_atom": 52, "cohesive_energy_eV_per_atom": 6.72, "band_gap_eV": 0.0, "states_at_fermi_level_per_eV_per_atom": 0.07, "unenhanced_sommerfeld_coefficient_mJ_per_K2_per_mol_of_atoms": 0.16, "density_g_per_cm3": 8.77, "volume_Å3_per_atom": 13.81, "magnetic_order": "none", "formation_energy_with_spin_orbit_eV_per_atom": -2.661, "band_gap_with_spin_orbit_eV": 0.0, "states_at_fermi_level_with_spin_orbit_per_eV_per_atom": 0.07, "dimensions_of_bonding": 3, "is_polar": false, "nearest_neighbours_Å": {"Ta–N": 1.91, "Ta–O": 2.02, "Ba–N": 2.85, "Ba–O": 2.86}, "neighbours": {"Ba1, Ba2, Ba3, Ba4 and Ba6": "8 O at 2.89 to 2.95 Å and 4 N at 2.89 to 2.92 Å", "Ba5": "2 N at 2.85 Å and 10 O at 2.86 to 2.93 Å [BaN₂O₁₀ cuboctahedron]", "Ta1, Ta2, Ta3 and Ta5": "4 O at 2.02 to 2.07 Å and 2 N at 2.01 to 2.16 Å", "Ta4": "1 N at 1.91 Å and 5 O (4 at 2.05 and 1 at 2.18 Å) [TaNO₅ octahedron, angles 86 to 94°]", "O1, O2, O3, O4, O5, O6, O7, O8, O9, O10 and O11": "2 Ta at 2.02 to 2.18 Å (171 to 180° apart) and 4 Ba at 2.86 to 2.95 Å", "N1, N2, N3 and N4": "2 Ta at 2.01 to 2.05 Å (180° apart) and 4 Ba at 2.85 to 2.92 Å", "N5": "2 Ta at 1.91 and 2.16 Å (180° apart) and 4 Ba at 2.90 Å"}, "shortest_distances_of_other_pairs_Å": {"Ba–Ta": 3.5}, "lowest_mixture_of_other_formulas": [{"formula": "BaTaO2N", "space_group": "P3_121", "share_of_atoms": 0.825, "formation_energy_eV_per_atom": -2.66, "structure_is_from": "our own calculations"}, {"formula": "Ba5Ta4O15", "space_group": "P-3m1", "share_of_atoms": 0.12, "formation_energy_eV_per_atom": -3.315, "structure_is_from": "the Materials Project"}, {"formula": "Ba2TaO3N", "space_group": "Cmcm", "share_of_atoms": 0.035, "formation_energy_eV_per_atom": -2.75, "structure_is_from": "OQMD"}, {"formula": "TaN", "space_group": "P-62m", "share_of_atoms": 0.02, "formation_energy_eV_per_atom": -1.359, "structure_is_from": "the Materials Project"}], "energy_above_that_mixture_meV_per_atom": 52}, "notes_on_the_results": {"notes": ["Through their 8 O and 4 N, Ba1 to Ba4 and Ba6 each share faces with 6 Ba and 8 Ta, and corners with 12 Ba. Through its 10 O and 2 N, Ba5 shares faces with 6 Ba and 8 Ta, and corners with 12 Ba. Through their 4 O and 2 N, Ta1 to Ta3 and Ta5 each share faces with 8 Ba, and corners with 6 Ta (Ta–O/N–Ta 177 to 180°). Through its 5 O and 1 N, Ta4 shares faces with 8 Ba, and corners with 6 Ta (Ta–N/O–Ta 171 to 180°).", "No lower state came from starting with parallel spins."]}, "run_times": {"relaxation_and_ground_state": ["The learned potential PET-MAD, first guess at the structure, which DFT may not use (50 atoms): 27 s on 4 vCPUs (AMD EPYC).", "r²SCAN single point, 5 runs (50 atoms): from 61 s (70 k-points, light settings) to 2.3 min (70 k-points, spin-polarised, light settings) on 4 vCPUs, summing to 9.1 min.", "r²SCAN relaxation (50 atoms, 81 k-points, 9 steps): 40 s on 16 vCPUs (AMD EPYC).", "r²SCAN single point with band energies (50 atoms, 80 k-points, bands at 101 k-points): 5 s on one H100 GPU.", "r²SCAN single point with density of states (50 atoms, 49 k-points, 392-point k-mesh for the density of states): 72 s on 16 vCPUs (Intel Xeon).", "r²SCAN+SOC single point with density of states (50 atoms, 49 k-points, 392-point k-mesh for the density of states): 12 s on one H100 GPU.", "Together these used 68 vCPU-minutes and 18 s of an H100."]}}